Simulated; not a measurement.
{"formula": "ScPd3In2", "space_group": "P4/mmm", "property": "plasma frequency and Fermi velocity", "method": {"name": "r²SCAN", "program": "The DFT code and BoltzTraP2 26.3.1", "known_error": "In our tests on 28 metals, its plasma frequencies missed the measured ones by 13% in the median and were mostly too high, most of all in the magnets Fe and FeSn, at 1.7 and 2.6 times the measured."}, "notes": ["BoltzTraP2 interpolated the bands from 462 irreducible k-points. The sums over the Fermi surface are at 300 K, without spin–orbit coupling. The plasma frequency is Drude's, unscreened. All electrons are taken to have one mean free path λ, which isn't calculated. Correlations that make electrons heavier are left out."], "caution": "The crystal's structure or ground state is in some doubt; see the notes after the results.", "structure": {"cell": {"a": 3.324, "c": 9.552}, "sites": [["Sc", "1a", 0, 0, 0], ["Pd", "1d", 0.5, 0.5, 0.5], ["Pd", "2h", 0.5, 0.5, 0.1622], ["In", "2g", 0, 0, 0.3322]], "relaxed_in": "r²SCAN", "starting_structure": "a calculated one from the Alexandria database"}, "values": {"plasma_frequency_eV": 5.75, "rms_fermi_velocity_1e5_m_per_s": 7.26, "resistivity_times_mean_free_path_1e-16_ohm_m2": 11.2, "lowest_plasma_frequency_eV": 5.11, "highest_plasma_frequency_eV": 6.04, "resistivity_times_mean_free_path_along_best_axis_1e-16_ohm_m2": 10.9, "resistivity_times_mean_free_path_along_worst_axis_1e-16_ohm_m2": 12.1}, "ground_state": {"method": "r²SCAN", "program": "dft", "energy_above_hull_meV_per_atom": 64, "magnetic_order": "none"}, "notes_on_the_results": {"notes": ["The plasma frequency is 6.04 eV in the ab plane and 5.11 along c, with a root mean square of 5.75. On their own k-mesh, these sums have 0.42 states per eV and atom at the Fermi level.", "The resistivity times λ is 10.9 × 10⁻¹⁶ Ω m² in the ab plane and 12.1 along c, with a harmonic mean of 11.2.", "The remaining notes are on the crystal's structure and ground state.", "Another structure of this formula, one from Alexandria in space group P-3m1, lies 60 meV per atom below the crystal."]}, "run_times": {"this_property": ["r²SCAN single point with band energies, 4 runs (6 atoms, 392 k-points): from 7 s (bands at 84 k-points) to 26 s (bands at 320 k-points) on 4 vCPUs (AMD EPYC), summing to 67 s.", "r²SCAN single point with band energies (6 atoms, 392 k-points, bands at 462 k-points): 6 s on 16 vCPUs (AMD EPYC).", "BoltzTraP2, band interpolation and Boltzmann transport, 3 runs (6 atoms, 3 bands): from 7 s (192 irreducible k-points) to 9 s (84 irreducible k-points) on 4 vCPUs (AMD EPYC), summing to 23 s.", "Together these used 7.6 vCPU-minutes."]}}